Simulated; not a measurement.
{"formula": "MoTe2", "space_group": "P6_3mc", "property": "band gap under pressure", "method": {"name": "r²SCAN+rVV10, from cells of slightly less and more volume with the shape and atoms relaxed, at 0 K", "program": "dft", "known_error": "In our tests of r²SCAN on nine mostly stiff crystals without moments, the gap's dE/d ln V was on average 1.0 eV from the measured one and its dE/dP 7 meV per GPa, though a soft crystal's error per GPa can be many times that."}, "notes": ["Its molecules, chains or layers are only weakly bound to one another, so the modulus, and any slope per GPa, is rough.", "The slopes leave out spin–orbit coupling, which can change them.", "The remaining notes are on the crystal's structure and ground state.", "Without spin–orbit coupling, a narrow gap in r²SCAN+rVV10 of a compound of Sb, Te, Hg or Tl can be too wide as well as too narrow."], "caution": "Some of these results are doubtful; see the notes after them.", "structure": {"cell": {"a": 3.547, "c": 28.716}, "sites": [["Mo", "2b", "1/3", "2/3", 0], ["Mo", "2b", "1/3", "2/3", 0.2523], ["Te", "2a", 0, 0, 0.0624], ["Te", "2a", 0, 0, 0.4376], ["Te", "2b", "1/3", "2/3", 0.6899], ["Te", "2b", "1/3", "2/3", 0.8147]], "relaxed_in": "r²SCAN+rVV10", "starting_structure": "a calculated one from the Open Quantum Materials Database"}, "values": {"gap_slope_with_pressure_meV_per_GPa": -108, "gap_slope_with_log_volume_eV": 3.22, "least_direct_gap_slope_with_log_volume_eV": -0.32, "hydrostatic_bulk_modulus_GPa": 29.9}, "measured": ["Measured on MoTe2 (P63/mmc): bulk modulus 39.4 GPa (by x-ray diffraction under pressure, on a powder)."], "ground_state": {"method": "r²SCAN+rVV10", "program": "dft", "energy_above_hull_meV_per_atom": 8, "band_gap_eV": 0.96, "band_gap_with_spin_orbit_eV": 0.94, "magnetic_order": "none"}, "notes_on_the_results": {"notes": ["With 2% less and more volume (steps of 0.02 in ln V), and the shape and atoms relaxed, the pressure changes by +0.67 and −0.53 GPa, which is a bulk modulus of 29.9 GPa. Each 1% of volume changes a by 0.12% and c by 0.76%.", "The r²SCAN+rVV10 gap changes by −67 meV when squeezed and by +62 meV when stretched, so dE/d ln V is 3.22 eV and dE/dP is −107.7 meV per GPa.", "The least direct gap changes by +5 meV when squeezed and by −8 meV when stretched, so its dE/d ln V is −0.32 eV and its dE/dP is 10.5 meV per GPa.", "A slope of under 1 eV in the volume is within the method's error, so even its sign is unsure.", "The remaining notes are on the crystal's structure and ground state.", "The crystal lies 8 meV per atom above another structure of this formula, a measured one (COD 9009147) in space group P6_3/mmc."]}, "run_times": {"this_property": ["r²SCAN+rVV10 relaxation in a fixed cell, 5 runs (12 atoms, 242 k-points): from 20 s (1 step) to 41 s (4 steps) on 16 vCPUs (AMD EPYC), summing to 2.5 min.", "r²SCAN+rVV10 single point with band energies, 3 runs (12 atoms, bands at 22 k-points): from 19 s (49 k-points) to 28 s (162 k-points) on 4 vCPUs (AMD EPYC), summing to 67 s.", "Together these used 44 vCPU-minutes."]}}